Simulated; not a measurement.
{"pair": "Mn–Sn", "atomic_numbers": [25, 50], "series": ["Short-range repulsion between Mn and another atom", "Short-range repulsion between Sn and another atom"], "about": "The energy of two neutral atoms as they're pushed together, over that of the separate atoms in the same method. It sets how an ion scatters and slows in plasma etching, sputtering and implantation. Each value is that of the lowest electronic state found with the nuclei at rest. A real collision can be too fast to stay in that state, and can eject electrons, and in a solid the neighbours change the last few eV.", "method": "All-electron calculations in PySCF, spin-unrestricted, with scalar relativity (spin-free X2C), Gaussian nuclei, density fitting and no spin–orbit coupling. The basis is Dyall's uncontracted all-electron triple-zeta one, to which we added even-tempered diffuse functions, and d and f functions in its gaps. It has no counterpoise correction. Of the functionals, r²SCAN is the main one, and only ωB97M-V has a term for dispersion.", "search": "At each distance r²SCAN searched the spins and the numbers of filled σ, π, δ and φ orbitals, in the like double-zeta basis, with real orbitals and the symmetry C2v. It moved one electron at a time, tried the neighbouring distances' configurations and orbitals, and tried opposite spins on the two atoms. The other methods ranked up to twelve of its configurations within 2 eV of its lowest, in that basis. Its own lowest few and each of theirs were then run in the triple-zeta basis, where each method gives its lowest. They all start from r²SCAN's orbitals, so they can miss a state that it puts higher or lacks, as where Hartree–Fock would part the two spins further, or slide into another of the same symmetry. No solution's stability was tested, so one may be a saddle point, and too high. For each free atom, up to eight within 2 eV were run in every method. A d-block atom was also run from every high-spin filling of its s and d orbitals, and of their hybrids. Under about 100 eV, Hartree–Fock then made a like search of its own for the pair, and gives the lower of its two results. MP2 and CCSD(T) weren't run on that search's states.", "correlated_methods": "CCSD(T) is unrestricted MP2 in the triple-zeta basis, plus the difference between CCSD(T) and MP2 in the double-zeta one, without its highest empty orbitals. For the pair it's the lowest over the configurations that are lowest in r²SCAN, ωB97M-V or MP2. A run with an amplitude over 0.6 has broken down, and isn't counted, for the pair or for an atom. CCSD(T) also needs the same Hartree–Fock determinant in both bases. So under 100 eV it isn't given where a jump in the difference between their MP2 correlation energies suggests otherwise, as at about 0.2% of points. MP2 and CCSD(T) correlate the outer 21 of the 75 electrons, and are given only at distances where a gap still lies between those and the rest. In MP2 tests of four heavy pairs that freeze shallow shells, that raised the repulsion by up to 4% at 20 to 110 eV, and by up to 16% at a few eV.", "formulas": "ZBL, Kr–C and Molière aren't calculations of this pair. They're the general screened Coulomb formulas that simulators of sputtering and implantation use, with the last two on Firsov's screening length, as in SDTrimSP's manual (Mutzke et al., report IPP 2019-02).", "numerical_checks": "A sample of 89 pairs was searched again, about twice as widely. Atoms with open d shells are the hardest to search, and there is one such atom in 39 of those pairs, and two in 14. Of the sample's 1845 distances, the second search was over 0.05 eV lower at 5 (at worst by 0.08 eV, for Mg–La at 2.2 Å, or 4% of its energy of 2.11 eV), and the first at 4 (at worst by 0.12 eV, for Br–Zr at 2 Å, or 7.1% of its energy of -1.67 eV). At 24 test geometries of 12 pairs, a much finer grid, exact integrals on the same density, and dropping fewer nearly dependent functions each moved r²SCAN's repulsion by at most 0.004 eV, and at most 0.7%.", "lab_check": "This sort of pair hasn't been checked against measurements, which we have only for pairs of noble gases. Pairs of noble gases missed our check against 26 curves of 14 pairs, which were fitted to the scattering of fast beams between 1954 and 1974, and mostly come from one review (Leonas, Sov. Phys. Usp. 15, 266 (1973)). At the middles of those curves, from 0.4 to 78 eV, r²SCAN's closest approach is off by a mean 5.4% (the mark was 5%, the signed mean is +3.7% and the worst 13%), CCSD(T)'s by 5.4% and the ZBL formula's by 9.7%. In its changes between pairs, of a mean 0.61 Å, r²SCAN is off by 21% (the mark was a third), with the right sign in 219 of the 222 over 0.1 Å.", "doubts": ["Some of these results are doubtful; see the notes after them."], "free_atoms_in_r²SCAN": {"Mn": {"spin": 5, "highest_filled_level_eV": -4.55}, "Sn": {"spin": 2, "highest_filled_level_eV": -4.41}}, "energies_eV": [{"distance_Å": 0.3, "r²SCAN": 7992.0, "LDA": 7970.8, "PBE0": 7987.7, "ωB97M-V": 7992.2, "Hartree–Fock": 8003.3, "ZBL": 8087.9, "Kr–C": 7847.0, "Molière": 8220.5}, {"distance_Å": 0.35, "r²SCAN": 5387.5, "LDA": 5369.7, "PBE0": 5384.2, "ωB97M-V": 5387.9, "Hartree–Fock": 5397.9, "ZBL": 5448.5, "Kr–C": 5294.9, "Molière": 5787.3}, {"distance_Å": 0.4, "r²SCAN": 3768.1, "LDA": 3752.2, "PBE0": 3765.2, "ωB97M-V": 3768.8, "Hartree–Fock": 3778.0, "ZBL": 3797.0, "Kr–C": 3686.9, "Molière": 4204.6}, {"distance_Å": 0.45, "r²SCAN": 2724.3, "LDA": 2711.0, "PBE0": 2722.5, "ωB97M-V": 2725.8, "Hartree–Fock": 2734.5, "ZBL": 2719.1, "Kr–C": 2633.0, "Molière": 3124.3}, {"distance_Å": 0.5, "r²SCAN": 1999.9, "LDA": 1988.2, "PBE0": 1998.5, "ωB97M-V": 2001.1, "Hartree–Fock": 2010.4, "ZBL": 1991.0, "Kr–C": 1920.3, "Molière": 2360.5}, {"distance_Å": 0.6, "r²SCAN": 1071.1, "LDA": 1062.5, "PBE0": 1070.2, "ωB97M-V": 1072.5, "Hartree–Fock": 1079.8, "ZBL": 1124.5, "Kr–C": 1074.4, "Molière": 1395.5}, {"distance_Å": 0.7, "r²SCAN": 610.2, "LDA": 603.5, "PBE0": 610.0, "ωB97M-V": 611.7, "Hartree–Fock": 619.1, "ZBL": 669.2, "Kr–C": 633.5, "Molière": 852.0}, {"distance_Å": 0.8, "r²SCAN": 374.1, "LDA": 368.7, "PBE0": 374.2, "ωB97M-V": 375.6, "Hartree–Fock": 383.0, "MP2": 377.3, "CCSD(T)": 377.9, "ZBL": 414.1, "Kr–C": 388.3, "Molière": 531.8}, {"distance_Å": 0.9, "r²SCAN": 241.7, "LDA": 236.9, "PBE0": 242.0, "ωB97M-V": 243.2, "Hartree–Fock": 250.5, "MP2": 244.7, "CCSD(T)": 245.5, "ZBL": 264.1, "Kr–C": 245.1, "Molière": 337.4}, {"distance_Å": 1.0, "r²SCAN": 158.9, "LDA": 154.9, "PBE0": 159.3, "ωB97M-V": 160.4, "Hartree–Fock": 166.9, "MP2": 161.2, "CCSD(T)": 162.3, "ZBL": 172.6, "Kr–C": 158.1, "Molière": 216.8}, {"distance_Å": 1.1, "r²SCAN": 104.8, "LDA": 100.8, "PBE0": 105.4, "ωB97M-V": 106.1, "Hartree–Fock": 112.7, "MP2": 106.8, "CCSD(T)": 107.7, "ZBL": 115.3, "Kr–C": 103.7, "Molière": 140.7}, {"distance_Å": 1.2, "r²SCAN": 68.93, "LDA": 64.92, "PBE0": 69.66, "ωB97M-V": 70.24, "Hartree–Fock": 76.48, "MP2": 70.73, "CCSD(T)": 71.28, "ZBL": 78.5, "Kr–C": 68.91, "Molière": 92.07}, {"distance_Å": 1.3, "r²SCAN": 44.98, "LDA": 41.81, "PBE0": 45.87, "ωB97M-V": 46.32, "Hartree–Fock": 51.4, "MP2": 43.71, "CCSD(T)": 46.97, "ZBL": 54.36, "Kr–C": 46.25, "Molière": 60.67}, {"distance_Å": 1.4, "r²SCAN": 29.44, "LDA": 26.71, "PBE0": 30.25, "ωB97M-V": 30.72, "Hartree–Fock": 34.77, "MP2": 31.31, "CCSD(T)": 31.17, "ZBL": 38.24, "Kr–C": 31.29, "Molière": 40.22}, {"distance_Å": 1.5, "r²SCAN": 18.89, "LDA": 16.6, "PBE0": 19.71, "ωB97M-V": 20.18, "Hartree–Fock": 23.87, "MP2": 21.05, "CCSD(T)": 20.45, "ZBL": 27.29, "Kr–C": 21.31, "Molière": 26.8}, {"distance_Å": 1.6, "r²SCAN": 12.0, "LDA": 9.879, "PBE0": 12.77, "ωB97M-V": 13.16, "Hartree–Fock": 16.56, "MP2": 14.1, "CCSD(T)": 13.39, "ZBL": 19.74, "Kr–C": 14.59, "Molière": 17.94}, {"distance_Å": 1.8, "r²SCAN": 4.108, "LDA": 2.426, "PBE0": 4.771, "ωB97M-V": 5.224, "Hartree–Fock": 7.792, "MP2": 5.987, "CCSD(T)": 5.398, "ZBL": 10.69, "Kr–C": 6.932, "Molière": 8.128}, {"distance_Å": 2.0, "r²SCAN": 0.389, "LDA": -0.964, "PBE0": 1.005, "ωB97M-V": 1.531, "Hartree–Fock": 3.324, "MP2": 2.042, "CCSD(T)": 1.635, "ZBL": 6.022, "Kr–C": 3.338, "Molière": 3.729}, {"distance_Å": 2.2, "r²SCAN": -1.245, "LDA": -2.279, "PBE0": -0.693, "ωB97M-V": -0.13, "Hartree–Fock": 1.027, "MP2": 0.17, "CCSD(T)": -0.082, "ZBL": 3.5, "Kr–C": 1.624, "Molière": 1.728}, {"distance_Å": 2.4, "r²SCAN": -1.859, "LDA": -2.643, "PBE0": -1.368, "ωB97M-V": -0.793, "Hartree–Fock": -0.112, "MP2": -0.65, "CCSD(T)": -0.8, "ZBL": 2.085, "Kr–C": 0.797, "Molière": 0.807}], "closest_approach": {"about": "The turning point of a head-on collision with that energy in the centre-of-mass frame, by interpolating each method's energies.", "values": [{"energy_eV": 1, "distance_Å": {"r²SCAN": 1.953, "LDA": 1.865, "PBE0": 2.0, "ωB97M-V": 2.048, "Hartree–Fock": 2.203, "MP2": 2.092, "CCSD(T)": 2.057, "ZBL": 2.696, "Kr–C": 2.336, "Molière": 2.344}, "formulas'_errors_in_%_of_r²SCAN's_distance": {"ZBL": 38.0, "Kr–C": 19.6, "Molière": 20.0}, "of_the_methods_but_Hartree–Fock": {"spread_in_%_of_r²SCAN's_distance": 11.6, "against_ZBL": "all stop the atoms closer together"}}, {"energy_eV": 3, "distance_Å": {"r²SCAN": 1.845, "LDA": 1.777, "PBE0": 1.875, "ωB97M-V": 1.901, "Hartree–Fock": 2.021, "MP2": 1.936, "CCSD(T)": 1.909, "ZBL": 2.259, "Kr–C": 2.029, "Molière": 2.056}, "formulas'_errors_in_%_of_r²SCAN's_distance": {"ZBL": 22.4, "Kr–C": 10.0, "Molière": 11.4}, "of_the_methods_but_Hartree–Fock": {"spread_in_%_of_r²SCAN's_distance": 8.6, "against_ZBL": "all stop the atoms closer together"}}, {"energy_eV": 10, "distance_Å": {"r²SCAN": 1.638, "LDA": 1.598, "PBE0": 1.653, "ωB97M-V": 1.662, "Hartree–Fock": 1.736, "MP2": 1.683, "CCSD(T)": 1.667, "ZBL": 1.823, "Kr–C": 1.701, "Molière": 1.747}, "formulas'_errors_in_%_of_r²SCAN's_distance": {"ZBL": 11.3, "Kr–C": 3.8, "Molière": 6.7}, "of_the_methods_but_Hartree–Fock": {"spread_in_%_of_r²SCAN's_distance": 5.2, "against_ZBL": "all stop the atoms closer together"}}, {"energy_eV": 30, "distance_Å": {"r²SCAN": 1.396, "LDA": 1.374, "PBE0": 1.402, "ωB97M-V": 1.406, "Hartree–Fock": 1.439, "MP2": 1.412, "CCSD(T)": 1.409, "ZBL": 1.472, "Kr–C": 1.411, "Molière": 1.472}, "formulas'_errors_in_%_of_r²SCAN's_distance": {"ZBL": 5.4, "Kr–C": 1.1, "Molière": 5.5}, "of_the_methods_but_Hartree–Fock": {"spread_in_%_of_r²SCAN's_distance": 2.7, "against_ZBL": "all stop the atoms closer together"}}, {"energy_eV": 100, "distance_Å": {"r²SCAN": 1.111, "LDA": 1.102, "PBE0": 1.113, "ωB97M-V": 1.114, "Hartree–Fock": 1.131, "MP2": 1.116, "CCSD(T)": 1.118, "ZBL": 1.137, "Kr–C": 1.109, "Molière": 1.18}, "formulas'_errors_in_%_of_r²SCAN's_distance": {"ZBL": 2.3, "Kr–C": -0.2, "Molière": 6.2}, "of_the_methods_but_Hartree–Fock": {"spread_in_%_of_r²SCAN's_distance": 1.5, "against_ZBL": "all stop the atoms closer together"}}, {"energy_eV": 300, "distance_Å": {"r²SCAN": 0.85, "LDA": 0.846, "PBE0": 0.85, "ωB97M-V": 0.851, "Hartree–Fock": 0.857, "MP2": 0.852, "CCSD(T)": 0.853, "ZBL": 0.871, "Kr–C": 0.855, "Molière": 0.926}, "formulas'_errors_in_%_of_r²SCAN's_distance": {"ZBL": 2.5, "Kr–C": 0.7, "Molière": 9.0}, "of_the_methods_but_Hartree–Fock": {"spread_in_%_of_r²SCAN's_distance": 0.9, "against_ZBL": "all stop the atoms closer together"}}, {"energy_eV": 1000, "distance_Å": {"r²SCAN": 0.612, "LDA": 0.61, "PBE0": 0.612, "ωB97M-V": 0.612, "Hartree–Fock": 0.613, "ZBL": 0.622, "Kr–C": 0.613, "Molière": 0.667}, "formulas'_errors_in_%_of_r²SCAN's_distance": {"ZBL": 1.7, "Kr–C": 0.2, "Molière": 9.0}, "of_the_methods_but_Hartree–Fock": {"spread_in_%_of_r²SCAN's_distance": 0.3, "against_ZBL": "all stop the atoms closer together"}}, {"energy_eV": 3000, "distance_Å": {"r²SCAN": 0.4348, "LDA": 0.4341, "PBE0": 0.4347, "ωB97M-V": 0.4349, "Hartree–Fock": 0.4353, "ZBL": 0.4349, "Kr–C": 0.4302, "Molière": 0.4571}, "formulas'_errors_in_%_of_r²SCAN's_distance": {"ZBL": 0.0, "Kr–C": -1.1, "Molière": 5.1}, "of_the_methods_but_Hartree–Fock": {"spread_in_%_of_r²SCAN's_distance": 0.2, "against_ZBL": "all stop the atoms closer together"}}]}, "momentum_transfer_cross_section": {"about": "The classical scattering integral of 1 − cos θ over the impact area, at that energy in the centre-of-mass frame, by our own quadrature. A calculated curve counts only where it's positive, so the pair's attraction is left out. The nuclear stopping is the energy that the moving atom loses to one at rest, integrated over the impact area, and so is that area times half its loss in a head-on collision. It's for the elements' mean masses, and leaves out electronic stopping.", "values": [{"energy_eV": 100, "area_Å²": {"r²SCAN": 4.51, "LDA": 4.42, "PBE0": 4.53, "ωB97M-V": 4.54, "Hartree–Fock": 4.7, "MP2": 4.52, "CCSD(T)": 4.57, "ZBL": 4.74, "Kr–C": 4.48, "Molière": 5.01}, "formulas'_errors_in_%_of_r²SCAN's_area": {"ZBL": 5.0, "Kr–C": -0.7, "Molière": 10.9}, "nuclear_stopping": {"Mn on Sn": {"energy_in_the_laboratory_eV": 146, "eV_Å²": {"r²SCAN": 286.0, "ZBL": 300.0}}, "Sn on Mn": {"energy_in_the_laboratory_eV": 316, "eV_Å²": {"r²SCAN": 617.0, "ZBL": 648.0}}}}, {"energy_eV": 300, "area_Å²": {"r²SCAN": 2.76, "LDA": 2.73, "PBE0": 2.76, "ωB97M-V": 2.77, "Hartree–Fock": 2.82, "MP2": 2.77, "CCSD(T)": 2.79, "ZBL": 2.86, "Kr–C": 2.75, "Molière": 3.19}, "formulas'_errors_in_%_of_r²SCAN's_area": {"ZBL": 3.4, "Kr–C": -0.4, "Molière": 15.4}, "nuclear_stopping": {"Mn on Sn": {"energy_in_the_laboratory_eV": 439, "eV_Å²": {"r²SCAN": 524.0, "ZBL": 543.0}}, "Sn on Mn": {"energy_in_the_laboratory_eV": 948, "eV_Å²": {"r²SCAN": 1130.0, "ZBL": 1170.0}}}}, {"energy_eV": 1000, "area_Å²": {"r²SCAN": 1.45, "LDA": 1.44, "PBE0": 1.45, "ωB97M-V": 1.45, "Hartree–Fock": 1.46, "ZBL": 1.51, "Kr–C": 1.47, "Molière": 1.75}, "formulas'_errors_in_%_of_r²SCAN's_area": {"ZBL": 4.6, "Kr–C": 1.5, "Molière": 20.4}, "nuclear_stopping": {"Mn on Sn": {"energy_in_the_laboratory_eV": 1463, "eV_Å²": {"r²SCAN": 917.0, "ZBL": 959.0}}, "Sn on Mn": {"energy_in_the_laboratory_eV": 3161, "eV_Å²": {"r²SCAN": 1980.0, "ZBL": 2070.0}}}}, {"energy_eV": 3000, "area_Å²": {"r²SCAN": 0.769, "LDA": 0.766, "PBE0": 0.769, "ωB97M-V": 0.769, "Hartree–Fock": 0.771, "ZBL": 0.774, "Kr–C": 0.756, "Molière": 0.879}, "formulas'_errors_in_%_of_r²SCAN's_area": {"ZBL": 0.7, "Kr–C": -1.7, "Molière": 14.3}, "nuclear_stopping": {"Mn on Sn": {"energy_in_the_laboratory_eV": 4388, "eV_Å²": {"r²SCAN": 1460.0, "ZBL": 1470.0}}, "Sn on Mn": {"energy_in_the_laboratory_eV": 9482, "eV_Å²": {"r²SCAN": 3150.0, "ZBL": 3180.0}}}}]}, "electronic_states": {"about": "In r²SCAN. The screening is the energy as a share of the bare nuclei's repulsion. The spin is the excess of electrons with one spin over those with the other, or 2S. Where S² is well over S(S + 1), the determinant mixes several spin states, and its spin needn't be the true ground state's. Other methods' spins are given where their lowest configuration's differs. A dipole is positive if the second atom's end is. The next configuration's energy is over the lowest's, and is given only where one that was run lies within 1 eV. It has to differ in its numbers of σ, π, δ or φ electrons, or of doubly filled orbitals.", "values": [{"distance_Å": 0.3, "screening": 0.133, "electrons": "30 σ, 32 π, 12 δ, 1 φ", "spin": 1, "S²": 0.75, "highest_filled_level_eV": -6.21, "dipole_D": 1.93, "next_configuration_eV": 0.89, "starts_tried": 6}, {"distance_Å": 0.35, "screening": 0.105, "electrons": "30 σ, 32 π, 12 δ, 1 φ", "spin": 1, "S²": 0.75, "highest_filled_level_eV": -3.65, "dipole_D": 2.12, "starts_tried": 12}, {"distance_Å": 0.4, "screening": 0.0837, "electrons": "30 σ, 33 π, 12 δ", "spin": 1, "S²": 0.86, "highest_filled_level_eV": -3.93, "dipole_D": 1.35, "starts_tried": 12}, {"distance_Å": 0.45, "screening": 0.0681, "electrons": "30 σ, 33 π, 12 δ", "spin": 1, "S²": 1.59, "highest_filled_level_eV": -5.76, "dipole_D": 0.15, "next_configuration_eV": 0.78, "starts_tried": 18}, {"distance_Å": 0.5, "screening": 0.0556, "electrons": "31 σ, 32 π, 12 δ", "spin": 1, "S²": 0.77, "highest_filled_level_eV": -5.51, "dipole_D": -0.19, "starts_tried": 14}, {"distance_Å": 0.6, "screening": 0.0357, "electrons": "31 σ, 32 π, 12 δ", "spin": 1, "S²": 0.76, "highest_filled_level_eV": -4.73, "dipole_D": 0.75, "starts_tried": 14}, {"distance_Å": 0.7, "screening": 0.0237, "electrons": "31 σ, 32 π, 12 δ", "spin": 1, "S²": 0.77, "highest_filled_level_eV": -4.54, "dipole_D": 1.2, "starts_tried": 14}, {"distance_Å": 0.8, "screening": 0.0166, "electrons": "31 σ, 32 π, 12 δ", "spin": 1, "S²": 0.88, "highest_filled_level_eV": -4.61, "dipole_D": 1.68, "next_configuration_eV": 0.25, "starts_tried": 16}, {"distance_Å": 0.9, "screening": 0.0121, "electrons": "30 σ, 33 π, 12 δ", "spin": 1, "S²": 1.3, "highest_filled_level_eV": -4.86, "dipole_D": -2.01, "spin_in_other_methods": {"Hartree–Fock": 5, "MP2": 3}, "next_configuration_eV": 0.12, "starts_tried": 18}, {"distance_Å": 1.0, "screening": 0.00883, "electrons": "31 σ, 32 π, 12 δ", "spin": 5, "S²": 8.76, "highest_filled_level_eV": -4.73, "dipole_D": 0.73, "spin_in_other_methods": {"LDA": 3, "PBE0": 3, "ωB97M-V": 3}, "next_configuration_eV": 0.13, "starts_tried": 20}, {"distance_Å": 1.1, "screening": 0.0064, "electrons": "31 σ, 32 π, 12 δ", "spin": 1, "S²": 1.99, "highest_filled_level_eV": -4.61, "dipole_D": -0.9, "spin_in_other_methods": {"Hartree–Fock": 5, "MP2": 3}, "next_configuration_eV": 0.21, "starts_tried": 18}, {"distance_Å": 1.2, "screening": 0.0046, "electrons": "31 σ, 33 π, 11 δ", "spin": 3, "S²": 3.91, "highest_filled_level_eV": -4.36, "dipole_D": -1.72, "spin_in_other_methods": {"LDA": 1, "PBE0": 1, "ωB97M-V": 1, "Hartree–Fock": 1, "CCSD(T)": 1}, "next_configuration_eV": 0.01, "starts_tried": 49}, {"distance_Å": 1.3, "screening": 0.00325, "electrons": "32 σ, 32 π, 11 δ", "spin": 1, "S²": 1.51, "highest_filled_level_eV": -4.08, "dipole_D": -1.16, "spin_in_other_methods": {"Hartree–Fock": 7}, "next_configuration_eV": 0.13, "starts_tried": 46}, {"distance_Å": 1.4, "screening": 0.00229, "electrons": "32 σ, 32 π, 11 δ", "spin": 3, "S²": 4.08, "highest_filled_level_eV": -3.93, "dipole_D": 0.11, "spin_in_other_methods": {"LDA": 1, "PBE0": 5, "ωB97M-V": 1, "Hartree–Fock": 5, "MP2": 5, "CCSD(T)": 1}, "next_configuration_eV": 0.01, "starts_tried": 39}, {"distance_Å": 1.5, "screening": 0.00157, "electrons": "32 σ, 33 π, 10 δ", "spin": 5, "S²": 8.89, "highest_filled_level_eV": -4.06, "dipole_D": -0.34, "spin_in_other_methods": {"LDA": 3, "ωB97M-V": 3, "CCSD(T)": 3}, "next_configuration_eV": 0.14, "starts_tried": 33}, {"distance_Å": 1.6, "screening": 0.00107, "electrons": "32 σ, 33 π, 10 δ", "spin": 5, "S²": 8.91, "highest_filled_level_eV": -3.91, "dipole_D": -0.62, "spin_in_other_methods": {"LDA": 3, "PBE0": 3, "ωB97M-V": 3, "Hartree–Fock": 3, "MP2": 3, "CCSD(T)": 3}, "next_configuration_eV": 0.06, "starts_tried": 33}, {"distance_Å": 1.8, "screening": 0.000411, "electrons": "33 σ, 32 π, 10 δ", "spin": 3, "S²": 4.43, "highest_filled_level_eV": -4.3, "dipole_D": -1.31, "next_configuration_eV": 0.37, "starts_tried": 35}, {"distance_Å": 2.0, "screening": 4.32e-05, "electrons": "33 σ, 32 π, 10 δ", "spin": 3, "S²": 4.85, "highest_filled_level_eV": -4.64, "dipole_D": -1.97, "next_configuration_eV": 0.89, "starts_tried": 28}, {"distance_Å": 2.2, "screening": -0.000152, "electrons": "33 σ, 32 π, 10 δ", "spin": 3, "S²": 5.2, "highest_filled_level_eV": -4.88, "dipole_D": -2.27, "next_configuration_eV": 0.71, "starts_tried": 28}, {"distance_Å": 2.4, "screening": -0.000248, "electrons": "33 σ, 32 π, 10 δ", "spin": 3, "S²": 5.46, "highest_filled_level_eV": -4.64, "dipole_D": -2.48, "next_configuration_eV": 0.56, "starts_tried": 28}]}, "convergence_with_the_basis": [{"distance_Å": 0.45, "r²SCAN_eV": {"double_zeta": 2766.6, "triple_zeta": 2724.3, "quadruple_zeta": 2716.6}, "triple_over_quadruple_in_%": 0.3}, {"distance_Å": 0.9, "r²SCAN_eV": {"double_zeta": 246.7, "triple_zeta": 241.7, "quadruple_zeta": 240.8}, "triple_over_quadruple_in_%": 0.4}, {"distance_Å": 1.4, "r²SCAN_eV": {"double_zeta": 29.76, "triple_zeta": 29.44, "quadruple_zeta": 29.37}, "triple_over_quadruple_in_%": 0.2}, {"distance_Å": 1.8, "r²SCAN_eV": {"double_zeta": 4.166, "triple_zeta": 4.108, "quadruple_zeta": 4.088}, "triple_over_quadruple_in_%": 0.5}], "against_VASP": {"about": "How close VASP's PAW files can come. These are other runs than those above: r²SCAN without spin and with Fermi smearing of 0.3 eV, for the pair and its atoms, so that both codes treat spin and occupations alike. The values are free energies. VASP had its PBE-made files, a cubic box of 11 Å and the stated cutoff. Its error is against PySCF with all electrons, and includes those of its frozen cores, its overlapping spheres, its cutoff and its box, and that of PySCF's basis. The box's reached 3.5% in tests with Cs, at 3 eV. VASP's error is given as a percentage only where the all-electron repulsion is over 3 eV. A null is a run that didn't converge or finish, as VASP's may not where its spheres overlap far.", "values": [{"distance_Å": 1.0, "all_electrons_eV": 154.5, "VASP_eV": {"Mn and Sn at 400 eV": 27.29, "Mn_pv and Sn_d at 400 eV": 54.75, "Mn_sv_GW and Sn_sv_GW at 900 eV": 169.5}, "error_in_%": {"Mn and Sn at 400 eV": -82.3, "Mn_pv and Sn_d at 400 eV": -64.6, "Mn_sv_GW and Sn_sv_GW at 900 eV": 9.7}}, {"distance_Å": 1.1, "all_electrons_eV": 100.0, "VASP_eV": {"Mn and Sn at 400 eV": 17.56, "Mn_pv and Sn_d at 400 eV": 34.45, "Mn_sv_GW and Sn_sv_GW at 900 eV": 102.7}, "error_in_%": {"Mn and Sn at 400 eV": -82.4, "Mn_pv and Sn_d at 400 eV": -65.6, "Mn_sv_GW and Sn_sv_GW at 900 eV": 2.6}}, {"distance_Å": 1.2, "all_electrons_eV": 64.08, "VASP_eV": {"Mn and Sn at 400 eV": 11.7, "Mn_pv and Sn_d at 400 eV": 25.18, "Mn_sv_GW and Sn_sv_GW at 900 eV": 64.13}, "error_in_%": {"Mn and Sn at 400 eV": -81.7, "Mn_pv and Sn_d at 400 eV": -60.7, "Mn_sv_GW and Sn_sv_GW at 900 eV": 0.1}}, {"distance_Å": 1.3, "all_electrons_eV": 40.58, "VASP_eV": {"Mn and Sn at 400 eV": 8.202, "Mn_pv and Sn_d at 400 eV": 19.97, "Mn_sv_GW and Sn_sv_GW at 900 eV": 40.5}, "error_in_%": {"Mn and Sn at 400 eV": -79.8, "Mn_pv and Sn_d at 400 eV": -50.8, "Mn_sv_GW and Sn_sv_GW at 900 eV": -0.2}}, {"distance_Å": 1.4, "all_electrons_eV": 25.38, "VASP_eV": {"Mn and Sn at 400 eV": 5.978, "Mn_pv and Sn_d at 400 eV": 15.74, "Mn_sv_GW and Sn_sv_GW at 900 eV": 25.35}, "error_in_%": {"Mn and Sn at 400 eV": -76.4, "Mn_pv and Sn_d at 400 eV": -38.0, "Mn_sv_GW and Sn_sv_GW at 900 eV": -0.1}}, {"distance_Å": 1.5, "all_electrons_eV": 15.49, "VASP_eV": {"Mn and Sn at 400 eV": 4.265, "Mn_pv and Sn_d at 400 eV": 11.68, "Mn_sv_GW and Sn_sv_GW at 900 eV": 15.47}, "error_in_%": {"Mn and Sn at 400 eV": -72.5, "Mn_pv and Sn_d at 400 eV": -24.6, "Mn_sv_GW and Sn_sv_GW at 900 eV": -0.2}}, {"distance_Å": 1.6, "all_electrons_eV": 8.895, "VASP_eV": {"Mn and Sn at 400 eV": 2.701, "Mn_pv and Sn_d at 400 eV": 7.796, "Mn_sv_GW and Sn_sv_GW at 900 eV": 8.882}, "error_in_%": {"Mn and Sn at 400 eV": -69.6, "Mn_pv and Sn_d at 400 eV": -12.4, "Mn_sv_GW and Sn_sv_GW at 900 eV": -0.1}}, {"distance_Å": 1.8, "all_electrons_eV": 1.465, "VASP_eV": {"Mn and Sn at 400 eV": -0.075, "Mn_pv and Sn_d at 400 eV": 1.592, "Mn_sv_GW and Sn_sv_GW at 900 eV": 1.467}}, {"distance_Å": 2.0, "all_electrons_eV": null, "VASP_eV": {"Mn and Sn at 400 eV": -2.028, "Mn_pv and Sn_d at 400 eV": -1.65, "Mn_sv_GW and Sn_sv_GW at 900 eV": -1.712}}, {"distance_Å": 2.2, "all_electrons_eV": -2.862, "VASP_eV": {"Mn and Sn at 400 eV": -2.936, "Mn_pv and Sn_d at 400 eV": -2.832, "Mn_sv_GW and Sn_sv_GW at 900 eV": -2.855}}]}, "notes_on_the_results": {"doubts": ["At 0.9, 1.2 Å a coupled-cluster amplitude is over 0.25, so one determinant describes the pair poorly, and MP2 and CCSD(T) are less sure there."]}, "run_times": ["a free atom's levels in PySCF, in r²SCAN and then Hartree–Fock, to choose its frozen core, 2 runs (1 atoms): 7 to 9 s each on 16 vCPUs (AMD EPYC).", "all-electron runs of a free atom in PySCF: a search of its configurations in r²SCAN, and then LDA, PBE0, ωB97M-V, Hartree–Fock, MP2 and CCSD(T), 2 runs (1 atoms): 27 to 31 s each on 16 vCPUs (AMD EPYC).", "all-electron runs of the pair at each distance in PySCF: a search of its configurations in r²SCAN, and then LDA, PBE0, ωB97M-V, Hartree–Fock, MP2 and CCSD(T) (2 atoms): 8,130 s on 32 vCPUs (Intel Xeon).", "a search of the pair's configurations, in all-electron Hartree–Fock in PySCF (2 atoms): 5,243 s on 16 vCPUs (AMD EPYC).", "all-electron runs of a free atom in PySCF, from each high-spin filling of its s and d orbitals: r²SCAN, LDA, PBE0, ωB97M-V, Hartree–Fock, MP2 and CCSD(T) (1 atoms): 72 s on 16 vCPUs (AMD EPYC).", "all-electron r²SCAN single points without spin in PySCF, of the pair and its atoms (2 atoms): 375 s on 16 vCPUs (Intel Xeon)."]}